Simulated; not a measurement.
{"formula": "HoZnPO", "space_group": "R-3m", "property": "electric field gradients and quadrupole couplings", "method": {"name": "r²SCAN", "program": "our DFT code", "known_error": "In our tests on 74 crystals, 83 quadrupole couplings of various elements lay typically 10% from the measured ones, and within 25% four times in five, though small ones can be far off."}, "notes": ["The gradients are for atoms at rest. Vzz is the tensor's principal value of largest size. A coupling is the size of eQVzz/h, for the isotope's tabulated quadrupole moment Q (Stone, IAEA, INDC(NDS)-0833, 2021).", "Any hyperfine field from the 4f moments of Ho is left out.", "The remaining notes are on the crystal's structure and ground state.", "Ho is calculated as trivalent, with its 4f electrons held in the core, so their moment and levels are left out. Its PAW file is pslibrary's, regenerated with an added f projector that was set by agreement with VASP.", "The gap in r²SCAN is typically 20 to 30% too narrow, by our tests."], "caution": "The crystal's structure or ground state is in some doubt; see the notes after the results.", "structure": {"cell": {"a": 3.855, "c": 30.129}, "sites": [["Ho", "6c", 0, 0, 0.1205], ["Zn", "6c", 0, 0, 0.3037], ["P", "6c", 0, 0, 0.3882], ["O", "6c", 0, 0, 0.1944]], "relaxed_in": "r²SCAN", "starting_structure": "a calculated one, made by putting other elements into a structure from the Materials Project or the Crystallography Open Database and relaxing it with the learned potential PET-OMat"}, "values": {"sites": {"Ho": {"Vzz_1e21_V_per_m2": null}, "Zn": {"Vzz_1e21_V_per_m2": 3.73, "asymmetry": 0.0, "Vzz_axis": "along c (towards a neighbouring P)", "isotope": "67Zn", "quadrupole_coupling_size_MHz": 11.0, "highest_NQR_line_MHz": 3.3}, "P": {"Vzz_1e21_V_per_m2": 1.01, "asymmetry": 0.0}, "O": {"Vzz_1e21_V_per_m2": -1.93, "asymmetry": 0.0, "isotope": "17O", "quadrupole_coupling_size_MHz": 1.2, "highest_NQR_line_MHz": 0.359}}}, "ground_state": {"method": "r²SCAN", "program": "our DFT code", "energy_above_hull_meV_per_atom": 0, "magnetic_order_without_4f_moments": "none"}, "notes_on_the_results": {"notes": ["In 10²¹ V/m², Vzz comes out as −0.46 (asymmetry 0.00) at Ho. That isn't given as a value, since the 4f electrons are frozen as a round shell, which leaves out their own gradient.", "The remaining notes are on the crystal's structure and ground state.", "Learned potentials relaxed some other structures of this formula and put them higher, and DFT didn't calculate them, so one may still be lower."]}, "run_times": {"this_property": ["Our DFT code, r²SCAN single point with electric field gradients (8 atoms, 432 k-points): 6 s on 4 vCPUs (AMD EPYC)."]}}